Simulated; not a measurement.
{"reaction": "Si(NMe2)2(OH)2 → Si(NMe2)2(OH) + OH", "what": "Loss of OH from bis(dimethylamino)dihydroxysilane as a radical, in the gas", "ligands": {"NMe2": "dimethylamido", "OH": "hydroxo"}, "about": "Each species is calculated as one uncharged molecule in vacuum, in its lowest form found, whatever its form in a real solid, liquid or vapour. Molecules are chosen to fill series, and some have never been made.", "series": ["Loss of OH from M(NMe2)2(OH)2 as a radical, in the gas", "Loss of X from Si(NMe2)2X2 as a radical, in the gas", "Loss of OH from Si(OH)2Z2 as a radical, in the gas", "Loss of OH from Si(OH)ₙ(NMe2)₄₋ₙ as a radical, in the gas"], "method": {"program": "The DFT code, in Gaussian basis sets, with all electrons and scalar relativity (X2C).", "structures": "Shapes, conformers and spins were searched with the learned potential OrbMol-v2. The lowest few of each spin were then relaxed in PBE0-D3(BJ), which also gave the harmonic vibrations. That used x2c-TZVPPall on C and H, and the energies' basis on other atoms.", "energies": "Single points on those structures, each with a search for lower electronic states, in x2c-TZVPPall (quadruple zeta from K on) with added diffuse functions, and with no counterpoise correction. Open shells are unrestricted, and so is a singlet where that lowers it. Each species has the spin that is lowest in ωB97M-V, which is the main method. ωB97M(2) is a double hybrid.", "CCSD(T)": "On restricted Hartree–Fock orbitals, in x2c-TZVPPall, plus MP2's change on going to x2c-QZVPPall with added diffuse functions. Hf to Hg instead have cc-pwCVTZ-PP and cc-pwCVQZ-PP, with core potentials. The valence is correlated, with any shells just under it, and the rest is frozen. It isn't extrapolated to a complete basis.", "thermal_terms": "An ideal gas at 1 bar, of rigid rotors with PBE0-D3(BJ)'s unscaled harmonic vibrations. The entropy of modes under about 100 cm⁻¹ is damped by Grimme's formula. Only one conformer counts, so entropies and free energies of floppy molecules are rough. All the methods share these terms, and the spin–orbit shift.", "charges_and_bond_orders": "Intrinsic charges and spin populations come from the DFT code's own form of intrinsic atomic orbitals, and bond orders are Wiberg–Mayer indices in similar orbitals.", "spin_orbit_coupling": "Only degenerate radicals' first-order lowering is counted, from their PBE0 orbitals, or for a free atom from the DFT code's built-in PBE atom."}, "check_against_measurements": "This reaction counts as unchecked, as the check had too few cases like it. On 36 measured main-group bond enthalpies (nearly all to H, halogens or alkyls, and none of them to Ga or In), ωB97M-V is off by a mean of 10 kJ/mol (3.1%), and passes the marks that were set beforehand.", "check_of_the_search": "Of 139 random reactions that were searched again, with 2.5 times the effort and other random starts, 0 of 263 species and 2 of 32 saddles came out over 4 kJ/mol lower. The largest fall in a barrier was 41 kJ/mol (13%). The reaction enthalpies moved by a mean of 0.1 kJ/mol (0.04%). That leaves out 1 whose repeat hadn't ended.", "products_less_reactants": {"enthalpy_at_298_K_kJ_per_mol": {"ωB97M-V": 568.0, "PBE0-D3(BJ)": 537.5, "r²SCAN-D4": 535.0, "ωB97M(2)": 564.5, "CCSD(T)": 563.1}, "agreement": "The 5 values agree on its sign. They span 33 kJ/mol, or 6% of ωB97M-V's.", "its_parts_kJ_per_mol": {"ωB97M-V electronic energy": 581.3, "spin–orbit shift": -0.8, "PBE0-D3(BJ) zero-point energy": -17.5, "heating to 298 K": 4.9}, "PBE0-D3(BJ)_entropy_at_298_K_J_per_mol_K": 165, "ωB97M-V_Gibbs_energy_at_1_bar_kJ_per_mol": {"298 K": 519, "500 K": 484, "700 K": 450}, "D3(BJ)_dispersion's_part_of_PBE0's_value_kJ_per_mol": 5.8}, "the_broken_bond_in_PBE0-D3(BJ)": {"ligand": "OH", "distances_Å": {"Si–O": 1.651}, "bond_order": 0.76, "relaxed_force_constant_N_per_m": 440, "ligand's_intrinsic_charge_e": -0.47, "ligand's_Bader_charge_e": -0.83, "electronic_energy_to_part_the_unrelaxed_fragments_kJ_per_mol": 554, "their_relaxation_afterwards_kJ_per_mol": {"the rest": -3, "the ligand": -1}}, "ceilings_on_the_rate": {"method": "A rough ceiling, as no path was searched: the equilibrium constant, times the rate at which the two products would rejoin if every collision of hard spheres 5 Å across did so, and at most kT/h. A barrier to rejoining, a change of spin or the need to line up makes the real rate lower, perhaps by powers of ten. It's the forward rate alone, in the high-pressure limit, so a small molecule at a reactor's pressure can be far slower, and a surface far faster. The rates aren't checked against measurements, and an error of 10 kJ/mol changes one 8-fold at 300 °C. The methods share their entropies, whose error can be tenfold too, and isn't in the spread.", "200 °C": {"log10_of_the_rate_per_s": {"ωB97M-V": -44.0, "PBE0-D3(BJ)": -40.6, "r²SCAN-D4": -40.4, "ωB97M(2)": -43.6, "CCSD(T)": -43.5}, "spread_across_methods_in_powers_of_ten": 3.6, "in_ωB97M-V": {"set_by": "the products' parting", "ΔH_kJ_per_mol": 568, "log10_of_the_prefactor_of_exp(−ΔH/RT)_per_s": 18.7}}, "300 °C": {"log10_of_the_rate_per_s": {"ωB97M-V": -33.1, "PBE0-D3(BJ)": -30.3, "r²SCAN-D4": -30.1, "ωB97M(2)": -32.8, "CCSD(T)": -32.6}, "spread_across_methods_in_powers_of_ten": 3.0, "in_ωB97M-V": {"set_by": "the products' parting", "ΔH_kJ_per_mol": 568, "log10_of_the_prefactor_of_exp(−ΔH/RT)_per_s": 18.7}}, "400 °C": {"log10_of_the_rate_per_s": {"ωB97M-V": -25.4, "PBE0-D3(BJ)": -23.0, "r²SCAN-D4": -22.8, "ωB97M(2)": -25.1, "CCSD(T)": -25.0}, "spread_across_methods_in_powers_of_ten": 2.6, "in_ωB97M-V": {"set_by": "the products' parting", "ΔH_kJ_per_mol": 567, "log10_of_the_prefactor_of_exp(−ΔH/RT)_per_s": 18.6}}}, "species": [{"species": "Si(NMe2)2(OH)2", "name": "bis(dimethylamino)dihydroxysilane", "formula": "C4H14N2O2Si", "spin": "singlet", "starts_relaxed": {"by the learned potential": 32, "by DFT, until clearly higher": 3}, "in_PBE0-D3(BJ)": {"bonds_to_the_centre": [{"ligand": "NMe2", "count": 2, "distances_Å": {"Si–N": 1.701}, "bond_order": 0.84, "relaxed_force_constant_N_per_m": 460, "ligand's_intrinsic_charge_e": -0.36}, {"ligand": "OH", "count": 2, "distances_Å": {"Si–O": 1.651}, "bond_order": 0.76, "relaxed_force_constant_N_per_m": 440, "ligand's_intrinsic_charge_e": -0.47}], "angles_degrees": {"N–Si–N": [110], "N–Si–O": [102, 116], "O–Si–O": [109]}, "centre's_charge_e": {"intrinsic": 1.65, "Bader": 3.21}, "dipole_moment_D": 0.34, "highest_filled_level_eV": -6.15, "orbital_gap_eV": 5.83, "zero_point_energy_kJ_per_mol": 512.3, "entropy_at_298_K_J_per_mol_K": 466, "strongest_harmonic_infrared_bands_[cm⁻¹,km/mol]": [[806, 196], [882, 205], [1041, 327], [2986, 328], [3019, 203]], "atoms_Å": "Si 0.000 0.000 0.000; C -2.110 1.053 1.506; N -0.817 1.198 0.889; C -0.158 2.439 1.212; H -2.570 0.112 1.211; H -2.043 1.077 2.603; H -2.779 1.870 1.204; H -0.765 3.300 0.904; H 0.802 2.506 0.699; H 0.027 2.535 2.291; C -0.011 1.558 -2.239; N 0.738 0.683 -1.372; C 2.052 0.363 -1.868; H -0.984 1.787 -1.803; H -0.179 1.108 -3.227; H 0.519 2.506 -2.396; H 2.647 1.275 -2.010; H 2.579 -0.279 -1.164; H 2.006 -0.150 -2.838; O 1.270 -0.738 0.756; H 1.055 -1.195 1.568; O -1.191 -1.108 -0.283; H -0.924 -1.883 -0.775"}}, {"species": "Si(NMe2)2(OH)", "name": "bis(dimethylamido)(hydroxo)silicon", "formula": "C4H13N2OSi", "spin": "doublet", "⟨S²⟩_in_ωB97M-V": 0.752, "starts_relaxed": {"by the learned potential": 32, "by DFT, until clearly higher": 3}, "in_PBE0-D3(BJ)": {"bonds_to_the_centre": [{"ligand": "NMe2", "count": 2, "distances_Å": {"Si–N": 1.716}, "bond_order": 0.93, "relaxed_force_constant_N_per_m": 418, "ligand's_intrinsic_charge_e": -0.31}, {"ligand": "OH", "count": 1, "distances_Å": {"Si–O": 1.664}, "bond_order": 0.8, "relaxed_force_constant_N_per_m": 407, "ligand's_intrinsic_charge_e": -0.46}], "angles_degrees": {"N–Si–N": [108], "N–Si–O": [102, 117]}, "centre's_charge_e": {"intrinsic": 1.13, "Bader": 2.36}, "centre's_intrinsic_spin_population": 0.72, "dipole_moment_D": 0.74, "highest_filled_level_eV": -5.05, "orbital_gap_eV": 3.54, "zero_point_energy_kJ_per_mol": 472.2, "entropy_at_298_K_J_per_mol_K": 447, "strongest_harmonic_infrared_bands_[cm⁻¹,km/mol]": [[830, 271], [1018, 206], [1327, 106], [2988, 278], [2995, 119]], "atoms_Å": "Si 0.000 0.000 0.000; C 1.456 -0.918 2.148; N 0.218 -0.359 1.663; C -0.870 -0.486 2.603; H 1.351 -1.980 2.406; H 2.237 -0.826 1.393; H 1.789 -0.390 3.051; H -1.779 -0.053 2.192; H -0.630 0.041 3.534; H -1.065 -1.536 2.861; C 2.066 1.848 0.187; N 1.420 0.789 -0.552; C 1.977 0.571 -1.862; H 3.132 1.632 0.338; H 1.603 1.964 1.167; H 1.995 2.809 -0.339; H 1.452 -0.244 -2.365; H 3.039 0.301 -1.802; H 1.900 1.467 -2.494; O -1.403 0.895 0.011; H -1.839 0.978 -0.836"}}, {"species": "OH", "name": "hydroxyl radical", "formula": "HO", "smiles": "[OH]", "spin": "doublet", "⟨S²⟩_in_ωB97M-V": 0.753}], "run_times": ["search over shapes, conformers and spins, with the learned potential OrbMol-v2, 3 runs (2 to 23 atoms): 14 to 110 s each on 4 vCPUs (AMD EPYC, Intel Xeon).", "PBE0-D3(BJ) relaxations and vibrations, in the DFT code, 2 runs (21 to 23 atoms): 210 to 225 s each on 8 vCPUs (AMD EPYC).", "single points in four functionals, with PBE0's charges and bond orders, in the DFT code, 2 runs (21 to 23 atoms): 109 to 111 s each on 8 vCPUs (AMD EPYC).", "PBE0-D3(BJ) relaxations and vibrations, in the DFT code (2 atoms): 5 s on 4 vCPUs (AMD EPYC).", "single points in four functionals, with PBE0's charges and bond orders, in the DFT code (2 atoms): 8 s on 4 vCPUs (AMD EPYC).", "CCSD(T) in a triple-zeta basis, and MP2 in a quadruple-zeta one, in the DFT code, 2 runs (21 to 23 atoms): 435 to 1,476 s each on 32 vCPUs (AMD EPYC).", "CCSD(T) in a triple-zeta basis, and MP2 in a quadruple-zeta one, in the DFT code, in which at least one calculation stopped for want of memory (21 atoms): 180 s on 16 vCPUs (AMD EPYC).", "CCSD(T) in a triple-zeta basis, and MP2 in a quadruple-zeta one, in the DFT code (2 atoms): 3 s on 4 vCPUs (AMD EPYC).", "PBE0-D3(BJ) single points of the two unrelaxed fragments, in the DFT code (21 atoms): 9 s on 8 vCPUs (AMD EPYC)."]}